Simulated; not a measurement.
{"formula": "Sc2CoAu", "space_group": "P4/mmm", "property": "electric field gradients and quadrupole couplings", "method": {"name": "r²SCAN", "program": "dft", "known_error": "These runs use the DFT code's usual PAW data, as the ground state did."}, "notes": ["The gradients are for atoms at rest. Vzz is the tensor's principal value of largest size. A coupling is the size of eQVzz/h, for the isotope's tabulated quadrupole moment Q (Stone, IAEA, INDC(NDS)-0833, 2021).", "Spin–orbit coupling is left out, which can move the gradients at and beside Au. In our tests it moved some heavy elements' by next to nothing, and Bi's in Bi₂Se₃ by over half.", "The gradients are those of the magnetic state, whose order, uneven filling of the orbitals or slight distortion can give a site a gradient or an asymmetry that the structure's symmetry forbids. Where it makes a site's atoms differ, the largest is given. An NQR line leaves out the hyperfine field of that order, which would split it.", "The remaining notes are on the crystal's structure and ground state.", "r²SCAN puts the magnetic metals Cr, Fe and Co too low in energy beside many of their compounds, so one that has been made can seem unstable, most of all where that element is among its competing phases.", "r²SCAN can give a metal moments that are too large, or that the real one lacks, and can choose the wrong order."], "caution": "Some of these results are doubtful; see the notes after them.", "structure": {"cell": {"a": 4.594, "c": 3.378}, "sites": [["Sc", "2e", 0, 0.5, 0.5], ["Co", "1a", 0, 0, 0], ["Au", "1c", 0.5, 0.5, 0]], "relaxed_in": "r²SCAN", "starting_structure": "a calculated one from the Alexandria database"}, "values": {"sites": {"Sc": {"Vzz_1e21_V_per_m2": 0.36, "asymmetry": 0.44, "isotope": "45Sc", "quadrupole_coupling_size_MHz": 1.9, "highest_NQR_line_MHz": 0.4}, "Co": {"Vzz_1e21_V_per_m2": -2.34, "asymmetry": 0.0, "isotope": "59Co", "quadrupole_coupling_size_MHz": 23.8, "highest_NQR_line_MHz": 5.1}, "Au": {"Vzz_1e21_V_per_m2": 11.7, "asymmetry": 0.0, "Vzz_axis": "along c", "isotope": "197Au", "quadrupole_coupling_size_MHz": 155, "highest_NQR_line_MHz": 77.7}}}, "ground_state": {"method": "r²SCAN", "program": "dft", "energy_above_hull_meV_per_atom": 40, "magnetic_order": "ferromagnetic"}, "notes_on_the_results": {"notes": ["By Löwdin's projections in the DFT code, Au's d orbitals hold 9.54 electrons, and dxy + dx²−y² − (dxz + dyz)/2 − dz² is −0.02, with z along the axis of Vzz. These counts move charge from anions to cations, so they compare only between sites with like neighbours, and to about 0.03 electron. A positive imbalance makes Vzz more positive, but uneven p orbitals, which aren't counted, often outweigh it.", "The gradient at Au is less sure than the known error says. Those of linear gold(I) were 11 to 38% too small, and those of square-planar gold(III) up to 1.9 mm/s off, most of all where the measured one is near zero.", "At Sc and Co, a coarser mesh of k-points may change the gradient by up to a quarter, or by 0.04 × 10²¹ V/m² where it is small.", "The remaining notes are on the crystal's structure and ground state.", "The crystal lies 40 meV per atom above another structure of this formula, one from Alexandria in space group P4/mmm too but with its atoms arranged differently."]}, "run_times": {"this_property": ["r²SCAN single point with electric field gradients (4 atoms, 13,294 k-points, spin-polarised): 40 s on 16 vCPUs (Intel Xeon).", "r²SCAN single point with electric field gradients on a coarser k-mesh as a check (4 atoms, 5,408 k-points, spin-polarised): 1.7 min on 4 vCPUs (Intel Xeon).", "r²SCAN single point (4 atoms, 2,800 k-points, spin-polarised): 2.0 min on 4 vCPUs (Intel Xeon).", "Together these used 26 vCPU-minutes."]}}